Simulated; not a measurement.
{"material": "amorphous Si₇₇Al₁₆Ti₇ oxide", "family": "silicate glasses and oxynitrides", "design": {"base": "Si", "second": "Ti", "second_percent": 7, "third": "Al", "third_percent": 16, "fourth": null, "fourth_percent": 0, "nitrogen": 0}, "nominal_atomic_percent": {"Al": 5.48, "O": 65.75, "Si": 26.37, "Ti": 2.4}, "method": "One cell of this glass, which learned potentials quenched from the melt and DFT then relaxed. One cell's values scatter about the glass's. Springs kept the hot anions from pairing. So fast a quench leaves more disorder than a real glass has, and the composition may really crystallise or unmix. VASP then calculated the cells in r²SCAN+rVV10 at one k-point, without spin. A cell counts as relaxed if no force is over 0.15 eV/Å. A learned potential proposes how the ions follow a strain or a field, and directions in which it slides are pinned. That can leave one cell's modulus a fifth too high. The moduli are Voigt's averages, an upper bound. Neighbours are counted within 1.32 times the cation's usual distance to its three nearest anions, and their means are over the cations. The mean bond length averages each kind of bond's median. The formation energy is from the elements' crystals and molecules, whose runs had their own cutoff and k-meshes, with no correction. The electrons' responses are plain r²SCAN's. The spectrum is of independent electrons on a finer mesh, with the empty bands raised by HSE06's shift. Tauc's line is fitted where α is 30,000 to 200,000 per cm, and no gap is given where it ends well below the cells' lowest transitions. The index is at 633 nm, from ε∞ in a finite field, with that spectrum's dispersion.", "check_against_measurements": {"summary": "Against measurements on dense films and bulk glasses of oxides and oxynitrides, this method's mean error, and its root-mean-square error in a change, were: density 1% low and 5% (45 cases); Young's modulus 18% low and 21% (29 cases); index 1% high and 3% (34 cases); dielectric constant κ 3% low and 37% (76 cases); Tauc gap 13% low and 23% (31 cases, and 1 with no value). Over amorphous materials of all sorts, they were 1% high and 2% for 50 bond lengths, and 1% high and 13% for 53 coordination numbers. No formation energy or thermal conductivity was compared.", "properties": {"density": {"bar": "met", "least_change_taken_as_resolved": "12%"}, "Young's modulus": {"bar": "missed, with an error in a change of 21% (23% among films), against a bar of 11% and 64% for predicting no change", "least_change_taken_as_resolved": "26%"}, "refractive index": {"bar": "missed, with an error in a change of 4.1% among films, against a bar of 3.5% and 19% for predicting no change", "least_change_taken_as_resolved": "7%"}, "dielectric constant κ": {"bar": "missed, with an error in a change of 37% (45% among films), against a bar of 15% and 90% for predicting no change", "least_change_taken_as_resolved": "57%"}, "Tauc gap": {"bar": "missed, with an error in a change of 23%, against a bar of 9% and 39% for predicting no change", "least_change_taken_as_resolved": "26%"}, "mean bond length": {"bar": "missed, with an error in a change of 2.7% among films, against a bar of 2% and 22% for predicting no change", "least_change_taken_as_resolved": "4%"}, "mean coordination number": {"bar": "missed, with an error in a change of 13% (15% among films), against a bar of 10% and 69% for predicting no change", "least_change_taken_as_resolved": "17%"}}}, "atoms_in_the_cell": {"Al": 6, "O": 65, "Si": 26, "Ti": 2}, "density_g_per_cm3": 2.427, "youngs_modulus_gpa": 75.365, "mean_coordination": 4.088, "mean_bond_length_angstrom": 1.68, "formation_energy_ev_per_atom": -2.983, "static_dielectric_constant": 4.773, "refractive_index": 1.545, "bulk_modulus_gpa": 36.41, "shear_modulus_gpa": 32.625, "electronic_dielectric_constant": 2.349, "hse06_gap_between_levels_at_gamma_ev": 4.048, "failures": [], "structure_from_the_learned_potential": {"cubic_cell_side_angstrom": 11.162, "positions_angstrom": {"Al": [[9.274, 4.055, 10.577], [9.374, 4.838, 7.487], [9.132, 2.419, 2.13], [11.058, 3.374, 6.029], [5.012, 4.017, 1.422], [5.484, 0.733, 1.467]], "O": [[8.432, 6.202, 7.121], [3.32, 0.312, 10.973], [5.26, 10.585, 6.388], [9.417, 0.869, 1.209], [6.412, 5.055, 1.823], [10.101, 6.98, 1.899], [5.89, 6.682, 3.967], [10.986, 4.017, 7.688], [10.971, 2.499, 2.219], [9.384, 4.059, 5.825], [1.859, 1.794, 8.973], [8.585, 2.456, 3.811], [7.918, 7.835, 2.908], [6.309, 9.318, 4.369], [5.613, 4.143, 8.735], [6.464, 6.654, 8.793], [9.503, 1.73, 7.998], [4.353, 2.187, 9.719], [2.306, 5.26, 7.527], [2.671, 6.29, 3.332], [10.062, 10.469, 7.834], [3.673, 11.15, 8.396], [1.754, 4.791, 10.026], [0.372, 3.819, 4.465], [1.4, 1.411, 3.972], [10.629, 8.955, 9.796], [4.754, 1.976, 7.142], [6.43, 8.103, 6.638], [3.919, 6.18, 9.33], [2.971, 9.286, 1.351], [10.147, 9.222, 3.412], [3.035, 7.145, 5.775], [8.622, 3.452, 0.869], [4.644, 4.425, 3.276], [3.377, 8.868, 3.848], [1.452, 7.244, 8.913], [0.79, 7.39, 0.222], [9.949, 5.654, 10.724], [5.399, 2.383, 1.35], [0.549, 1.774, 6.429], [0.78, 5.033, 1.225], [10.645, 2.918, 10.238], [8.428, 8.52, 8.149], [8.495, 3.927, 8.791], [7.889, 10.26, 6.267], [0.958, 7.975, 4.477], [2.293, 3.593, 2.863], [1.055, 11.149, 1.026], [3.055, 4.533, 5.246], [4.51, 10.991, 2.546], [7.518, 2.642, 6.445], [6.932, 11.117, 0.997], [5.373, 8.505, 2.146], [6.83, 1.859, 8.794], [3.518, 4.576, 0.75], [2.863, 0.483, 5.939], [1.662, 2.633, 0.44], [9.0, 9.384, 1.133], [11.065, 0.511, 9.9], [8.671, 10.735, 10.168], [4.839, 5.691, 6.899], [7.031, 4.418, 4.497], [1.918, 9.485, 10.2], [10.005, 8.655, 5.952], [0.563, 10.487, 5.236]], "Si": [[3.205, 1.067, 9.523], [6.4, 8.088, 3.327], [0.942, 2.833, 3.358], [5.212, 5.686, 8.481], [2.337, 5.884, 9.017], [8.094, 3.341, 5.06], [4.089, 9.449, 2.506], [6.148, 5.197, 3.394], [11.016, 9.11, 4.765], [1.984, 4.259, 0.394], [0.89, 8.255, 10.045], [8.449, 10.823, 0.617], [2.508, 7.595, 4.317], [4.146, 0.459, 6.915], [5.375, 2.562, 8.543], [3.084, 4.753, 3.65], [8.09, 2.456, 7.991], [9.106, 9.48, 7.018], [10.089, 10.443, 9.45], [3.323, 5.671, 6.354], [10.933, 6.223, 0.717], [6.439, 9.579, 5.949], [9.331, 8.343, 2.315], [1.346, 0.725, 5.434], [2.293, 10.33, 0.353], [7.436, 7.328, 7.677]], "Ti": [[0.062, 2.188, 8.673], [0.226, 1.515, 0.493]]}}, "structure_relaxed_by_dft": {"cubic_cell_side_angstrom": 11.154, "positions_angstrom": {"Al": [[9.264, 4.043, 10.567], [9.357, 4.833, 7.488], [9.128, 2.421, 2.127], [11.057, 3.387, 6.026], [5.017, 4.022, 1.407], [5.499, 0.742, 1.486]], "O": [[8.406, 6.188, 7.114], [3.292, 0.32, 10.968], [5.256, 10.594, 6.381], [9.425, 0.876, 1.195], [6.41, 5.064, 1.812], [10.094, 6.976, 1.891], [5.89, 6.675, 3.967], [10.972, 4.024, 7.688], [10.957, 2.509, 2.213], [9.373, 4.044, 5.83], [1.846, 1.808, 8.961], [8.586, 2.438, 3.808], [7.914, 7.838, 2.896], [6.309, 9.312, 4.368], [5.624, 4.145, 8.748], [6.455, 6.661, 8.802], [9.492, 1.717, 8.006], [4.331, 2.202, 9.723], [2.305, 5.227, 7.521], [2.684, 6.284, 3.325], [10.075, 10.459, 7.819], [3.667, 0.001, 8.397], [1.742, 4.774, 10.023], [0.374, 3.832, 4.46], [1.391, 1.416, 3.961], [10.623, 8.952, 9.792], [4.746, 1.992, 7.148], [6.421, 8.113, 6.648], [3.904, 6.169, 9.327], [2.964, 9.284, 1.356], [10.146, 9.224, 3.396], [3.025, 7.122, 5.774], [8.606, 3.447, 0.866], [4.647, 4.413, 3.262], [3.387, 8.859, 3.852], [1.435, 7.221, 8.898], [0.796, 7.376, 0.22], [9.947, 5.641, 10.707], [5.398, 2.386, 1.34], [0.539, 1.782, 6.416], [0.777, 5.023, 1.231], [10.63, 2.909, 10.236], [8.436, 8.509, 8.143], [8.488, 3.913, 8.787], [7.888, 10.261, 6.272], [0.962, 7.971, 4.461], [2.291, 3.589, 2.85], [1.033, 11.124, 1.033], [3.065, 4.516, 5.234], [4.518, 10.984, 2.548], [7.509, 2.629, 6.444], [6.939, 11.118, 1.004], [5.37, 8.496, 2.139], [6.817, 1.848, 8.803], [3.517, 4.575, 0.749], [2.856, 0.495, 5.937], [1.657, 2.619, 0.441], [9.007, 9.385, 1.118], [11.07, 0.51, 9.9], [8.668, 10.74, 10.145], [4.84, 5.676, 6.903], [7.031, 4.407, 4.487], [1.921, 9.467, 10.191], [9.999, 8.649, 5.937], [0.559, 10.484, 5.232]], "Si": [[3.187, 1.078, 9.523], [6.396, 8.082, 3.323], [0.937, 2.841, 3.35], [5.208, 5.684, 8.489], [2.325, 5.862, 9.009], [8.088, 3.326, 5.057], [4.088, 9.442, 2.504], [6.147, 5.191, 3.388], [11.012, 9.106, 4.751], [1.981, 4.243, 0.401], [0.89, 8.241, 10.031], [8.453, 10.82, 0.605], [2.512, 7.586, 4.314], [4.139, 0.472, 6.915], [5.367, 2.568, 8.556], [3.09, 4.744, 3.639], [8.076, 2.439, 7.99], [9.108, 9.472, 7.011], [10.093, 10.441, 9.436], [3.326, 5.649, 6.351], [10.925, 6.213, 0.713], [6.434, 9.586, 5.948], [9.327, 8.343, 2.303], [1.342, 0.731, 5.425], [2.277, 10.32, 0.355], [7.425, 7.327, 7.678]], "Ti": [[0.058, 2.2, 8.667], [0.213, 1.502, 0.498]]}}, "run_times": ["melt and quench on the learned potential PET-MAD-S 1.6 (with VASP's single points, to correct its pressure), 6 runs (97 to 102 atoms): 7,394 to 8,095 s each on 4 vCPUs (AMD EPYC).", "r²SCAN+rVV10 relaxation in VASP, 6 runs (97 to 102 atoms): 190 to 1,522 s each on 16 vCPUs (AMD EPYC).", "r²SCAN response to a field in VASP, 4 runs (97 to 102 atoms): 863 to 1,554 s each on 16 vCPUs (AMD EPYC).", "r²SCAN response to a field in VASP (again, by damped steps, as the Born charges had missed their sum rule), 4 runs (97 to 102 atoms): 964 to 1,747 s each on 16 vCPUs (AMD EPYC, Intel Xeon).", "r²SCAN+rVV10 force constants in VASP, 4 runs (97 to 102 atoms): 577 to 1,564 s each on 16 vCPUs (AMD EPYC, Intel Xeon).", "r²SCAN+rVV10 elastic constants in VASP, 6 runs (97 to 102 atoms): 450 to 1,204 s each on 16 vCPUs (AMD EPYC, Intel Xeon).", "HSE06 levels in VASP, 4 runs (97 to 102 atoms): 97 to 168 s each on 16 vCPUs (AMD EPYC, Intel Xeon).", "r²SCAN optical spectrum in VASP, 4 runs (97 to 102 atoms): 394 to 768 s each on 16 vCPUs (AMD EPYC, Intel Xeon)."]}